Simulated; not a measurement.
{"formula": "V4MnFe3", "space_group": "P4/mmm", "property": "optical response and colour of a metal", "method": {"name": "r²SCAN", "program": "dft", "known_error": "In our tests on 21 metals, its reflectance near 633 nm missed the measured one by 4 percentage points in the median, but by 19 to 28 in copper, TiN and AuAl₂, and in an earlier test by 38 in VN."}, "notes": ["The spectrum is that of independent particles, without local fields or spin–orbit coupling. The free electrons' damping isn't calculated, but taken as 0.1 eV. The transitions between bands are smeared by 0.1 eV, and their lifetimes, which would smooth peaks and dips, are left out.", "A reflectance is a flat surface's at normal incidence, and the colour is that of its mirror reflection in daylight. They and ε are means over polarisations. The film is free-standing and has that mean ε, and the sunlight is AM1.5G. The sphere is far smaller than the wavelength, and a value for a range is a mean over photon energy. The dip is the lowest clear local minimum from 390 to 750 nm, and its place is only rough.", "These are the figures of the magnetic order that is given, and can change much with that order. The plasma energy and colour can be far off if the moments are false.", "The lowest plasmon is taken as the first energy at which ε₁ rises through zero with an ε₂ under 2, or under 5 if that zero is sharp. The strongest peak of energy loss can lie far higher. Over 8 eV ε₁ often grazes zero, so the plasmon can be many eV wide, and another zero could have counted. Its energy hasn't been tested against measurement.", "The remaining notes are on the crystal's structure and ground state.", "r²SCAN puts the magnetic metals Cr, Fe and Co too low in energy beside many of their compounds, so one that has been made can seem unstable, most of all where that element is among its competing phases.", "r²SCAN can give a metal moments that are too large, or that the real one lacks, and can choose the wrong order.", "r²SCAN's large moments on V made several metals' volumes over 5% too large in our tests."], "structure": {"cell": {"a": 2.963, "c": 11.866}, "sites": [["V", "2g", 0, 0, 0.1282], ["V", "2g", 0, 0, 0.3761], ["Mn", "1c", 0.5, 0.5, 0], ["Fe", "1d", 0.5, 0.5, 0.5], ["Fe", "2h", 0.5, 0.5, 0.2502]], "relaxed_in": "r²SCAN", "starting_structure": "a calculated one from the Alexandria database"}, "values": {"unscreened_plasma_energy_of_free_electrons_eV": 4.12, "least_unscreened_plasma_energy_over_polarisations_eV": 3.1, "polarisation_of_plasmon_and_onset": "across c", "lowest_plasmon_eV": 15.75, "interband_onset_eV": null, "reflectance_percent": {"450 nm": 51, "550 nm": 47, "633 nm": 48, "650 nm": 48}, "permittivity_at_633_nm": {"ε1": 4.6, "ε2": 17}, "dip_in_reflectance": {"wavelength_nm": 570, "reflectance_percent": 47}, "interband_ε2": {"0.5 eV": 119, "0.75 eV": 41, "1 eV": 22, "1.25 eV": 21, "1.5 eV": 21, "2 eV": 17, "3 eV": 24, "5 eV": 9.9}, "colour_CIELAB": {"L*": 74, "a*": 2, "b*": -4, "C*": 4}, "sunlight_absorbed_by_an_opaque_piece_percent": 43, "daylight_through_a_10_nm_film_percent": 25, "width_of_hyperbolic_range_eV": 0.0, "absorption_of_a_small_sphere_in_water_um2_per_um3": {"400 to 700 nm": 10, "700 to 1350 nm": 6.4}, "mean_interband_ε2_from_800_to_2500_nm": 35}, "ground_state": {"method": "r²SCAN", "program": "dft", "energy_above_hull_meV_per_atom": 36, "magnetic_order": "ferrimagnetic"}, "notes_on_the_results": {"notes": ["The free electrons' plasma energy is 4.12 eV (4.5 across c and 3.1 along c). The plasmon is given for light polarised across c, where the crystal conducts best. That polarisation's ε₁ first rises through zero at 1.37 eV, but with an ε₂ of 21 that is too damped to count as a plasmon. The lowest zero that is sharp, or has little loss, is the plasmon at 15.75 eV.", "Up to 8 eV, the mean ε₂ of the transitions between bands has local peaks of 24 at 3.0 eV and 5.3 at 7.2 eV. For light polarised across c, the ε₂ of the transitions between bands is already over 1 at 0.3 eV, the lowest energy that is looked at, so no onset is given. A clear window, in which it stays under 1 just above the plasmon, is looked for only where the plasmon lies under 5 eV.", "At 633 nm, depending on the polarisation, it reflects 48% across c and 46% along c, a contrast of 3 points by the unrounded values.", "The absorption of a small sphere of it in water has no strong, clear peak between 0.5 and 5 eV, but rises to 48 μm² per μm³ by 5 eV. The sphere's plasmon needs ε₁ near −3.5 and a small ε₂.", "From 1.38 eV to 1.65 eV, ε₁ is negative for one polarisation and positive for another. But to count as hyperbolic it has to be larger in size than ε₂ in both, and no such range is 0.05 eV wide. Within that stretch it comes nearest at 1.53 eV, where ε is 1.4 + 21i across c and −1.4 + 20i along c."]}, "run_times": {"this_property": ["r²SCAN single point with independent-particle optics (8 atoms, 864 k-points, 432-point k-mesh for the optics, 136 bands, k·p interpolation between the k-points, spin-polarised): 3.0 min on 4 vCPUs (AMD EPYC)."]}}